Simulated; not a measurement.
{"formula": "VB", "space_group": "Cmcm", "property": "core-level binding energy in X-ray photoemission", "of": {"line": "B 1s"}, "method": {"name": "HSE06 without the valence electrons' spin–orbit coupling, with a core electron lifted to the Fermi level on one atom in a supercell of 48 atoms, and the valence electrons relaxed (ΔSCF)", "program": "dft", "known_error": "In our tests without moments, this calculation in HSE06 missed 25 measured lines of B to Ti by 0.45 eV on average, mostly on the low side."}, "notes": ["The energies are the calculation's own, with no measured line to set their scale. In the supercell, the DFT code's search for a lower state of the electrons was off. Satellites, vibrations and surfaces are left out."], "structure": {"cell": {"a": 3.031, "b": 8.004, "c": 2.957}, "sites": [["V", "4c", 0, 0.1476, 0.25], ["B", "4c", 0, 0.4373, 0.25]], "relaxed_in": "r²SCAN", "starting_structure": "a measured one from the Crystallography Open Database"}, "values": {"binding_energy_from_the_fermi_level_eV": 187.35, "counted_from": "the Fermi level"}, "ground_state": {"method": "r²SCAN", "program": "dft", "energy_above_hull_meV_per_atom": 0, "magnetic_order": "none"}, "notes_on_the_results": {"notes": ["The same calculation in plain r²SCAN gives 187.61 eV. Part of that difference is the core's own, and alike in all of the element's crystals."]}, "run_times": {"this_property": ["HSE06 single point (4 atoms, 864 k-points): 51 s on 16 vCPUs (AMD EPYC).", "HSE06 ΔSCF core-level binding energy from a ground state and a spin-polarised core-hole run (48 atoms, 72 k-points): 37 min on 32 vCPUs (AMD EPYC).", "r²SCAN single point (4 atoms, 864 k-points): 4 s on 4 vCPUs (AMD EPYC).", "r²SCAN ΔSCF core-level binding energy from a ground state and a spin-polarised core-hole run (48 atoms, 72 k-points): 2.6 min on 16 vCPUs (AMD EPYC).", "Together these used 21 vCPU-hours."]}}